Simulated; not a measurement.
{"formula": "LaRhTe", "space_group": "F-43m", "property": "phonon spectrum", "method": {"name": "harmonic phonons by finite displacements in r²SCAN+rVV10", "program": "The DFT code for the forces and phonopy 4.13 for the interpolation, with our own scripts for the force constants and sums", "known_error": "In our tests of r²SCAN on insulators without moments, the highest optical frequency at Γ, without any longitudinal shift, was typically 1.3% from the measured one (91 crystals) and the entropy at 298 K 1.2% (62), with nine in ten within about 6 and 4%, but one soft polar mode was 30% too low."}, "notes": ["The force constants are from frozen waves at 6 distinct wavevectors, on a superlattice that is at least 13 Å across.", "The LO–TO splitting is from Born charges and ε∞ found by perturbation theory with r²SCAN.", "The optical frequencies at Γ are without the shift of the longitudinal modes.", "The sums over the modes are given whether or not the crystal survives to each temperature, and leave out anharmonicity and thermal expansion.", "An instability between the calculated wavevectors could be missed, as could a weak one to a uniform strain.", "The Debye temperature is that of a Debye spectrum with the same mean frequency, and can lie far from the usual one, which rests on the sound waves.", "The dispersion's lines are in the reciprocal axes of the conventional cell, and run from Γ up to the wave that doubles the primitive cell. A point with * is interpolated, which is least sure for the lowest branches, and can make a real mode imaginary. At ζ = 0 the longitudinal modes have their shift for that direction.", "The values leave out spin–orbit coupling.", "The remaining notes are on the crystal's structure and ground state.", "Without spin–orbit coupling, a narrow gap in r²SCAN+rVV10 of a compound of Sb, Te, Hg or Tl can be too wide as well as too narrow."], "caution": "The crystal's structure or ground state is in some doubt; see the notes after the results.", "values": {"has_imaginary_modes": false, "highest_frequency_cm-1": 174, "optical_frequencies_at_gamma_cm-1": [89, 89, 89, 156, 156, 156], "highest_longitudinal_frequency_at_gamma_cm-1": 167, "frequencies_at_zone_boundary_cm-1": {"X": [60, 60, 71, 84, 84, 105, 156, 156, 174], "L": [65, 65, 96, 115, 115, 125, 126, 126, 151]}, "dispersion_cm-1": {"(ζ, 0, 0)": {"ζ = 0": [0, 0, 0, 89, 89, 102, 156, 156, 167], "ζ = 1/4*": [21, 21, 55, 90, 90, 107, 156, 156, 159], "ζ = 1/2": [39, 39, 88, 90, 90, 117, 147, 156, 156], "ζ = 3/4*": [53, 53, 84, 87, 87, 107, 156, 156, 164], "ζ = 1": [60, 60, 71, 84, 84, 105, 156, 156, 174]}, "(ζ, ζ, 0)": {"ζ = 0": [0, 0, 0, 89, 89, 102, 156, 156, 167], "ζ = 1/4*": [30, 45, 67, 90, 96, 109, 147, 156, 159], "ζ = 1/2": [52, 66, 80, 95, 115, 124, 126, 145, 162], "ζ = 3/4*": [60, 64, 71, 93, 96, 107, 145, 151, 172], "ζ = 1": [60, 60, 71, 84, 84, 105, 156, 156, 174]}, "(ζ, ζ, ζ)": {"ζ = 0": [0, 0, 0, 89, 89, 102, 156, 156, 167], "ζ = 1/8*": [26, 26, 42, 91, 91, 104, 154, 154, 165], "ζ = 1/4*": [48, 48, 76, 96, 96, 111, 147, 147, 159], "ζ = 3/8*": [62, 62, 93, 105, 105, 120, 136, 136, 154], "ζ = 1/2": [65, 65, 96, 115, 115, 125, 126, 126, 151]}}, "density_of_states": {"bin_width_cm-1": 10, "percent_of_modes": [0, 0, 0, 1, 2, 9, 10, 4, 10, 12, 9, 8, 3, 5, 8, 12, 5, 2]}, "mean_frequency_cm-1": 106, "mean_frequency_by_element_cm-1": {"La": 123, "Rh": 80, "Te": 115}, "debye_temperature_of_the_mean_frequency_K": 203, "widest_gap_cm-1": 0, "zero_point_energy_meV_per_atom": 19.7, "vibrational_free_energy_meV_per_atom": {"50 K": 19, "100 K": 12, "200 K": -16, "298 K": -56, "600 K": -223, "1000 K": -505}, "vibrational_entropy_J_per_K_mol_atoms": {"50 K": 7.1, "100 K": 18.7, "200 K": 34.2, "298 K": 43.8, "600 K": 61.0, "1000 K": 73.7}, "isochoric_heat_capacity_J_per_K_mol_atoms": {"50 K": 12.6, "100 K": 20.4, "200 K": 23.6, "298 K": 24.3, "600 K": 24.8, "1000 K": 24.9}, "isochoric_specific_heat_at_298_K_J_per_g_K": 0.198, "mean_on_site_force_constant_N_per_m": {"La": 136, "Rh": 43, "Te": 107}, "rms_displacement_along_one_axis_at_298_K_Å": {"La": 0.081, "Rh": 0.122, "Te": 0.084}, "rms_displacement_along_one_axis_at_0_K_Å": {"La": 0.034, "Rh": 0.048, "Te": 0.036}}, "structure": {"cell": {"a": 6.71}, "sites": [["La", "4a", 0, 0, 0], ["Rh", "4c", 0.25, 0.25, 0.25], ["Te", "4b", 0.5, 0.5, 0.5]], "relaxed_in": "r²SCAN+rVV10", "starting_structure": "a calculated one from the Alexandria database"}, "ground_state": {"method": "r²SCAN+rVV10", "program": "dft", "energy_above_hull_meV_per_atom": 40, "magnetic_order": "none"}, "notes_on_the_results": {"notes": ["The zone's boundary is listed only where a wave doubles the cell. The softest mode there has 65% of its kinetic energy on Rh, 19% on La and 16% on Te, and moves the atoms mostly across the wavevector. Rh moves furthest.", "The spectrum has no gap wider than 6 cm⁻¹.", "The remaining notes are on the crystal's structure and ground state.", "Another structure of this formula, one from Alexandria in space group P-6m2, lies 18 meV per atom below the crystal."]}, "run_times": {"this_property": ["r²SCAN+rVV10 single point, 3 runs (3 atoms, 864 k-points): 10 to 35 s each on 4 vCPUs (AMD EPYC), summing to 80 s.", "r²SCAN+rVV10 single point, 12 runs: from 15 s (6 atoms, 432 k-points) to 32 s (12 atoms, 216 k-points) on 16 vCPUs (AMD EPYC), summing to 4.4 min.", "r²SCAN DFPT permittivity and Born charges with their ground state (3 atoms, 7×7×7 k-mesh, further k-points of its own for the field's response): 19 s on 4 vCPUs (AMD EPYC).", "phonopy, phonon spectrum and thermal properties from given force constants (3 atoms): 2 s on 4 vCPUs (AMD EPYC).", "phonopy, phonon density of states from given force constants (3 atoms): 1 s on 4 vCPUs (AMD EPYC).", "phonopy, phonon dispersion from given force constants (3 atoms): 2 s on 4 vCPUs (AMD EPYC).", "Together these used 77 vCPU-minutes."]}}